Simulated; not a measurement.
{"formula": "Rb3Sm2YO6", "space_group": "C2/m", "property": "orbital make-up of the electronic states", "method": {"name": "r²SCAN, with Löwdin's projections of the states", "program": "our DFT code", "known_error": "In our tests on 61 crystals, our DFT code and VASP agreed within 0.05 eV on a centre and 1 point on a share nine times in ten, but another choice of orbitals often changes a share by 10 to 60% of itself, and typically moves a centre by 0.1 eV, or by 0.3 for an early metal's d and 0.7 for a metal's p."}, "notes": ["Our DFT code projects the states on free atoms' orbitals, made orthogonal by Löwdin's method, and our own script averages over energy, so counts and shares are approximate.", "A shell's centre is the mean energy of the middle 80% of its filled states, over all its element's atoms, and its marks are the means around their 10% and 90% points. Its count includes its share of the bonds, so a formally empty shell has one too.", "What a shell has below the lowest energy that is counted, as in the 2s bands of N, O and F, is left out, so its count can be short.", "Energies are from the valence-band top, and states are counted down to −12 eV, or −17 for Rb 4p. A shell may have gaps between its marks, so its centre is a mean and needn't be a level. Weight in a distant band can pull a mark far out, and the centre too.", "The shares of the highest filled and the lowest empty state are means over any states that are degenerate with them. Those within 0.3 eV can differ, since a flatter band nearby can outweigh that state.", "The d shells of Sm and Y are wide enough to take in part of the neighbours' states, so their weight in the filled states can be too high.", "These states are calculated without spin–orbit coupling, which would split Rb 4p.", "The remaining notes are on the crystal's structure and ground state.", "Sm is calculated as trivalent, with its 4f electrons held in the core, so their moment and levels are left out. Its PAW file is pslibrary's, regenerated with an added f projector that was set by agreement with VASP.", "Sm's empty 4f level may really lie below the conduction band, and narrow the gap.", "The gap in r²SCAN is usually too narrow, unless a real 4f level lies inside it."], "caution": "Some of these results are doubtful; see the notes after them.", "structure": {"cell": {"a": 6.146, "b": 10.646, "c": 6.844, "beta": 107.42}, "sites": [["Rb", "2a", 0, 0, 0], ["Rb", "4g", 0, 0.3339, 0], ["Sm", "4h", 0, 0.1667, 0.5], ["Y", "2d", 0, 0.5, 0.5], ["O", "4i", 0.2328, 0, 0.6786], ["O", "8j", 0.2228, 0.3367, 0.6785]], "relaxed_in": "r²SCAN", "starting_structure": "a calculated one from the Alexandria database"}, "values": {"filled_shells": {"Rb 4p": {"electrons_per_atom": 5.9, "centre_eV": -9.93, "lower_mark_eV": -10.6, "upper_mark_eV": -9.6}, "Sm 5d": {"electrons_per_atom": 1.3, "centre_eV": -1.51, "lower_mark_eV": -2.2, "upper_mark_eV": -0.7}, "Y 4d": {"electrons_per_atom": 1.2, "centre_eV": -1.45, "lower_mark_eV": -2.1, "upper_mark_eV": -0.6}, "O 2p": {"electrons_per_atom": 5.1, "centre_eV": -0.96, "lower_mark_eV": -1.9, "upper_mark_eV": -0.2}}, "shares_within_0.3_eV_of_the_valence_band_top_percent": {"O 2p": 94, "Sm 5d": 1, "the rest": 4}, "shares_within_0.3_eV_of_the_conduction_band_bottom_percent": {"Sm 5d": 41, "Y 4d": 13, "O 2p": 6, "the rest": 41}, "shares_of_the_highest_filled_state_percent": {"O 2p": 97, "the rest": 3}, "shares_of_the_lowest_empty_state_percent": {"Sm 5d": 40, "Y 4d": 14, "O 2p": 5, "the rest": 41}}, "ground_state": {"method": "r²SCAN", "program": "our DFT code", "energy_above_hull_meV_per_atom": 2, "magnetic_order_without_4f_moments": "none"}, "notes_on_the_results": {"notes": ["The highest energy at which Rb 4p holds most of the states is −9.37 eV, and the next band begins 6.85 eV above that.", "The rest of the states lies in shells that aren't named, such as most elements' outer s, or in no orbital, as between the atoms. At the conduction-band bottom it is so large that the named shells are a poor description. Most metals' empty p shells aren't projected on, so their neighbours' counts and shares take in part of that weight."]}, "run_times": {"this_property": ["Our DFT code, r²SCAN single point with density of states (12 atoms, 100 k-points, 1,089-point k-mesh for the density of states): 36 s on 16 vCPUs (Intel Xeon)."]}}